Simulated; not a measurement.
{"formula": "YAl6Si18O2N30", "space_group": "P1", "property": "relaxed structure and formation energy", "method": {"name": "r²SCAN", "program": "dft", "known_error": "On compounds other than oxides and halides in our tests, it missed measured formation enthalpies by 0.06 eV per atom and volumes by 1.6% on average. Its competing phases and elements may have used any of our builds. Put on one zero, their energies agreed within 0.13 meV per atom in nine of ten, but about one magnetic run in fifty ended in another state."}, "notes": ["A learned potential took the relaxation's first steps, and DFT finished it. No distortion of lower symmetry was looked for, except any that an order of spins or orbitals brings, so the crystal may be unstable against one.", "The hull is built from a list of measured and predicted phases of these elements, in the same method. Most of those were relaxed by a learned potential and then loosely by DFT, which in a few left the potential's cell as it was.", "In our tests the cohesive energies of 22 transition metals missed by 0.4 eV per atom on average, and a compound carries its elements' errors in proportion.", "A label such as Al1 counts that element's sites, in the structure's order.", "Our list of phases has no other structure of this formula, so none was compared.", "The relaxed crystal is itself among the listed phases, one from the Materials Project.", "Its gap is called direct or indirect in the zone of the magnetic cell, which is twice as large as the crystal's primitive cell and folds its bands.", "r²SCAN can choose the wrong magnetic order, or give one to a crystal that really has none."], "caution": "Some of these results are doubtful; see the notes after them.", "structure": {"cell": {"a": 7.883, "b": 7.881, "c": 11.339, "alpha": 89.58, "beta": 89.95, "gamma": 60.38}, "sites": [["Y", "1a", 0.0011, -0.001, 0.0013], ["Al", "1a", 0.0971, 0.7656, 0.7327], ["Al", "1a", 0.1846, 0.5798, 0.9859], ["Al", "1a", 0.4154, 0.7617, 0.8794], ["Al", "1a", 0.5085, 0.5881, 0.1375], ["Al", "1a", 0.7562, 0.8449, 0.8818], ["Al", "1a", 0.7562, 0.8422, 0.3888], ["Si", "1a", 0.1068, 0.7504, 0.2464], ["Si", "1a", 0.1447, 0.1191, 0.7361], ["Si", "1a", 0.1603, 0.1072, 0.2423], ["Si", "1a", 0.1774, 0.5883, 0.4878], ["Si", "1a", 0.2384, 0.1922, 0.491], ["Si", "1a", 0.2468, 0.1922, 0.9874], ["Si", "1a", 0.4174, 0.7634, 0.3813], ["Si", "1a", 0.5091, 0.5883, 0.6376], ["Si", "1a", 0.5757, 0.9409, 0.6354], ["Si", "1a", 0.5856, 0.2452, 0.9892], ["Si", "1a", 0.5873, 0.2427, 0.4887], ["Si", "1a", 0.5885, 0.9358, 0.135], ["Si", "1a", 0.7467, 0.1626, 0.2396], ["Si", "1a", 0.7498, 0.1645, 0.7322], ["Si", "1a", 0.8352, 0.4171, 0.3845], ["Si", "1a", 0.8429, 0.4227, 0.8842], ["Si", "1a", 0.9208, 0.5147, 0.63], ["Si", "1a", 0.9311, 0.5119, 0.1378], ["O", "1a", 0.3409, 0.6881, 0.0126], ["O", "1a", 0.3581, 0.6689, 0.506], ["N", "1a", 0.0055, 0.0072, 0.2095], ["N", "1a", 0.0162, 0.7559, 0.8837], ["N", "1a", 0.0244, 0.7224, 0.3785], ["N", "1a", 0.0558, 0.6282, 0.6171], ["N", "1a", 0.0648, 0.6309, 0.1332], ["N", "1a", 0.2487, 0.0347, 0.88], ["N", "1a", 0.2785, 0.0199, 0.3787], ["N", "1a", 0.3185, 0.0711, 0.6267], ["N", "1a", 0.3252, 0.0616, 0.1232], ["N", "1a", 0.3372, 0.3452, 0.4615], ["N", "1a", 0.3473, 0.6843, 0.2633], ["N", "1a", 0.3504, 0.3296, 0.9543], ["N", "1a", 0.358, 0.6762, 0.7488], ["N", "1a", 0.6241, 0.3392, 0.62], ["N", "1a", 0.6424, 0.3205, 0.1195], ["N", "1a", 0.6535, 0.0051, 0.5122], ["N", "1a", 0.6594, 0.0076, 0.7537], ["N", "1a", 0.6651, 0.6635, 0.3833], ["N", "1a", 0.6662, -0.0005, 0.2562], ["N", "1a", 0.6676, 0.6829, 0.6333], ["N", "1a", 0.679, 0.0001, 0.0142], ["N", "1a", 0.6771, 0.663, 0.8968], ["N", "1a", 0.6821, 0.6824, 0.1298], ["N", "1a", 0.7181, 0.2786, 0.3743], ["N", "1a", 0.7349, 0.2695, 0.8789], ["N", "1a", 0.9848, 0.3543, 0.2578], ["N", "1a", 0.9808, 0.3705, 0.7569], ["N", "1a", 0.9876, 0.3609, 0.5057], ["N", "1a", 0.9933, 0.0304, 0.7043], ["N", "1a", 0.9963, 0.3568, 0.0104]], "relaxed_in": "r²SCAN", "before_relaxation": {"source": "a calculated one from the Materials Project", "space_group": "P1", "cell": {"a": 7.94, "b": 7.941, "c": 11.439, "alpha": 89.57, "beta": 89.96, "gamma": 60.33}, "sites": [["Y", "1a", 0, 0, 0], ["Al", "1a", 0.0969, 0.764, 0.7333], ["Al", "1a", 0.1825, 0.5809, 0.9877], ["Al", "1a", 0.4172, 0.7599, 0.8788], ["Al", "1a", 0.5073, 0.5909, 0.1379], ["Al", "1a", 0.7554, 0.8438, 0.8818], ["Al", "1a", 0.7564, 0.8417, 0.388], ["Si", "1a", 0.1043, 0.7526, 0.2466], ["Si", "1a", 0.1482, 0.1167, 0.7367], ["Si", "1a", 0.1599, 0.1077, 0.2419], ["Si", "1a", 0.1775, 0.5873, 0.4877], ["Si", "1a", 0.241, 0.1909, 0.4908], ["Si", "1a", 0.2467, 0.1926, 0.9881], ["Si", "1a", 0.4168, 0.7643, 0.3808], ["Si", "1a", 0.5107, 0.5877, 0.6371], ["Si", "1a", 0.5785, 0.9388, 0.6342], ["Si", "1a", 0.5842, 0.2466, 0.99], ["Si", "1a", 0.5892, 0.2424, 0.4889], ["Si", "1a", 0.5888, 0.9359, 0.1353], ["Si", "1a", 0.746, 0.1645, 0.2394], ["Si", "1a", 0.7508, 0.164, 0.7331], ["Si", "1a", 0.8356, 0.417, 0.3842], ["Si", "1a", 0.8429, 0.4228, 0.8829], ["Si", "1a", 0.9225, 0.5123, 0.6294], ["Si", "1a", 0.9277, 0.5139, 0.1377], ["O", "1a", 0.34, 0.6892, 0.0125], ["O", "1a", 0.3589, 0.6678, 0.5056], ["N", "1a", 0.0044, 0.0087, 0.2095], ["N", "1a", 0.0161, 0.7559, 0.8842], ["N", "1a", 0.0247, 0.7221, 0.379], ["N", "1a", 0.0566, 0.6271, 0.6174], ["N", "1a", 0.0619, 0.6329, 0.1339], ["N", "1a", 0.2514, 0.0341, 0.8802], ["N", "1a", 0.2798, 0.0207, 0.3781], ["N", "1a", 0.3207, 0.068, 0.6262], ["N", "1a", 0.325, 0.0624, 0.1236], ["N", "1a", 0.339, 0.3444, 0.4624], ["N", "1a", 0.3451, 0.6869, 0.2631], ["N", "1a", 0.3484, 0.3314, 0.9547], ["N", "1a", 0.3577, 0.6768, 0.7478], ["N", "1a", 0.6273, 0.3379, 0.6202], ["N", "1a", 0.64, 0.3228, 0.1197], ["N", "1a", 0.6545, 0.0048, 0.5114], ["N", "1a", 0.6623, 0.0053, 0.7524], ["N", "1a", 0.6649, 0.6637, 0.3834], ["N", "1a", 0.6671, 0, 0.2559], ["N", "1a", 0.6694, 0.6814, 0.6304], ["N", "1a", 0.6768, 0.0012, 0.0136], ["N", "1a", 0.678, 0.6617, 0.891], ["N", "1a", 0.6804, 0.6842, 0.1311], ["N", "1a", 0.7177, 0.2795, 0.3744], ["N", "1a", 0.7341, 0.2694, 0.879], ["N", "1a", 0.9834, 0.3547, 0.2573], ["N", "1a", 0.983, 0.3677, 0.756], ["N", "1a", 0.9899, 0.3602, 0.5048], ["N", "1a", 0.9953, 0.0287, 0.7066], ["N", "1a", 0.9955, 0.3576, 0.0101]]}}, "values": {"formation_energy_eV_per_atom": -1.388, "energy_above_hull_meV_per_atom": 101, "cohesive_energy_eV_per_atom": 5.93, "band_gap_eV": 0.36, "gap_is_direct": true, "least_direct_gap_eV": 0.36, "density_g_per_cm3": 3.28, "volume_Å3_per_atom": 10.74, "magnetic_order": "antiferromagnetic", "kind_of_order_is_decided_in_this_method": true, "net_moment_μB_per_formula_unit": 0.0, "dimensions_of_bonding": 3, "is_polar": true, "nearest_neighbours_Å": {"Si–N": 1.64, "Si–O": 1.76, "Al–N": 1.78, "Al–O": 1.81, "Y–N": 2.3}, "neighbours": {"Y": "6 N at 2.30 to 2.80 Å, 1 O at 2.59 Å and 1 Si at 2.87 Å [2 more N at 3.03 to 3.07 Å]", "Al1, Al5 and Al6": "4 N at 1.80 to 1.87 Å [AlN₄ tetrahedron, angles 101 to 119°]", "Al2 and Al3": "3 N at 1.78 to 1.89 Å and 1 O at 1.81 to 1.84 Å [AlN₃O, with angles of 98 to 126°]", "Al4": "3 N (1 at 1.81 and 2 at 1.85 Å) and 1 O at 1.83 Å [AlN₃O tetrahedron, angles 103 to 117°]", "Si1, Si2, Si6, Si9, Si11, Si12, Si13, Si14, Si15, Si16, Si17 and Si18": "4 N at 1.68 to 1.84 Å [SiN₄ tetrahedron, angles 100 to 118°]", "Si3 and Si5": "4 N at 1.75 to 1.79 Å [SiN₄ tetrahedron, angles 100 to 115°]", "Si4, Si7 and Si8": "3 N at 1.64 to 1.76 Å and 1 O at 1.76 to 1.84 Å [SiN₃O tetrahedron, angles 98 to 118°]", "Si10": "4 N at 1.68 to 1.79 Å and 1 Y at 2.87 Å [SiN₄ tetrahedron, angles 102 to 119°]", "O1": "3 Al (1 at 1.81, 1 at 1.83 and 1 at 1.84 Å) and 1 Y at 2.59 Å", "O2": "3 Si (1 at 1.76, 1 at 1.81 and 1 at 1.84 Å)", "N1 and N25": "3 Si at 1.79 to 1.84 Å and 1 Y at 2.36 to 2.53 Å", "N2": "3 Al (1 at 1.79, 1 at 1.81 and 1 at 1.84 Å) and 1 Y at 2.30 Å", "N3, N4, N5, N11, N12, N15, N16, N17, N18, N19, N23 and N29": "2 Si at 1.68 to 1.76 Å and 1 Al at 1.79 to 1.87 Å", "N6 and N21": "2 Si at 1.72 to 1.79 Å, 1 Al at 1.85 to 1.89 Å and 1 Y at 2.51 to 2.54 Å", "N7, N8, N10, N14, N20, N24, N26, N27 and N28": "3 Si at 1.72 to 1.79 Å", "N9": "3 Si (2 at 1.78 and 1 at 1.81 Å)", "N13 and N22": "1 Si at 1.64 to 1.69 Å and 2 Al at 1.78 to 1.83 Å", "N30": "3 Si (1 at 1.77, 1 at 1.78 and 1 at 1.80 Å) and 1 Y at 2.80 Å"}, "shortest_distances_of_other_pairs_Å": {"Al–Si": 2.84, "Si–Si": 2.86, "Y–Al": 2.88, "Al–Al": 2.97}, "lowest_mixture_of_other_formulas": [{"formula": "Si3N4", "space_group": "P6_3/m", "share_of_atoms": 0.711, "formation_energy_eV_per_atom": -1.283, "structure_is_from": "the Materials Project"}, {"formula": "AlN", "space_group": "P6_3mc", "share_of_atoms": 0.189, "formation_energy_eV_per_atom": -1.631, "structure_is_from": "the Materials Project"}, {"formula": "YAlO3", "space_group": "Pnma", "share_of_atoms": 0.055, "formation_energy_eV_per_atom": -3.638, "structure_is_from": "the Materials Project"}, {"formula": "Y3Si5ON9", "space_group": "Pbcm", "share_of_atoms": 0.04, "formation_energy_eV_per_atom": -1.765, "structure_is_from": "the Materials Project"}, {"formula": "N2", "space_group": "Pa-3", "share_of_atoms": 0.006, "formation_energy_eV_per_atom": -0.016, "structure_is_from": "the Materials Project"}], "energy_above_that_mixture_meV_per_atom": 101}, "notes_on_the_results": {"notes": ["Through its 1 O and 6 N, Y shares edges with 3 Al and 3 Si, and corners with 2 Al and 7 Si. Through its 0 to 1 O and 3 to 4 N, each Al shares an edge with 0 to 1 Y, and corners with 0 to 1 Y, 0 to 4 Al (Al–N/O–Al 109 to 125°) and 4 to 8 Si. Through its 0 to 1 O and 3 to 4 N, each Si shares an edge with 0 to 1 Y, and corners with 0 to 1 Y, 0 to 3 Al and 5 to 8 Si (Si–N/O–Si 111 to 130°).", "The formation energy is relative to hcp Y (ferromagnetic in r²SCAN, unlike the real metal; the moments lower that metal by about 40 meV per Y atom), fcc Al, diamond Si, O₂ molecules and N₂ molecules.", "In r²SCAN, a gap as narrow as this crystal's is often half the real one, or less."]}, "run_times": {"relaxation_and_ground_state": ["The learned potential PET-MAD, first guess at the structure, which DFT may not use (57 atoms): 38 s on 4 vCPUs (Intel Xeon).", "r²SCAN single point, 28 runs: from 9 s (57 atoms, 32 k-points, light settings) to 7.7 min (114 atoms, 98 k-points, spin-polarised) on 16 vCPUs, summing to 35 min.", "r²SCAN relaxation, 3 runs (57 atoms): from 43 s (48 k-points, 6 steps) to 2.7 min (75 k-points, spin-polarised, 8 steps) on 16 vCPUs (AMD EPYC), summing to 4.4 min.", "r²SCAN single point with band energies, 2 runs (114 atoms, 98 k-points, spin-polarised): 13 min (bands at 29 k-points) and 19 min (bands at 74 k-points) on 16 vCPUs (Intel Xeon).", "Together these used 19 vCPU-hours."]}}